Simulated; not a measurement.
{"formula": "La7GeBi2N2", "space_group": "I4/mmm", "property": "orbital make-up of the electronic states", "method": {"name": "r²SCAN+rVV10, with Löwdin's projections of the states", "program": "our DFT code", "known_error": "In our tests on 61 crystals, our DFT code and VASP agreed within 0.05 eV on a centre and 1 point on a share nine times in ten, but another choice of orbitals often changes a share by 10 to 60% of itself, and typically moves a centre by 0.1 eV, or by 0.3 for an early metal's d and 0.7 for a metal's p."}, "notes": ["Our DFT code projects the states on free atoms' orbitals, made orthogonal by Löwdin's method, and our own script averages over energy, so counts and shares are approximate.", "A shell's centre is the mean energy of the middle 80% of its filled states, over all its element's atoms, and its marks are the means around their 10% and 90% points. Its count includes its share of the bonds, so a formally empty shell has one too.", "What a shell has below the lowest energy that is counted, as in the 2s bands of N, O and F, is left out, so its count can be short.", "Energies are from the Fermi level, and states are counted down to −12 eV, or −17 for Ge 4s and Bi 6s. A shell may have gaps between its marks, so its centre is a mean and needn't be a level. Weight in a distant band can pull a mark far out, and the centre too.", "Densities of states are of both spins, and are converged to about 5%, except beside narrow peaks and in dips. Those at the Fermi level are averaged over about 0.1 eV, so beside a steep edge they take in its tail.", "The rest of the states lies in shells that aren't named, such as most elements' outer s, or in no orbital, as between the atoms. Most metals' empty p shells aren't projected on, so their neighbours' counts and shares take in part of that weight.", "The d shell of La is wide enough to take in part of the neighbours' states, so its weight in the filled states and at the Fermi level can be too high.", "The f shell of La is empty in the free atom, so its count is mixed in from other states, and its weight in the filled states and at the Fermi level depends much on the projection.", "These states are calculated without spin–orbit coupling, which would split Bi 6p."], "values": {"filled_shells": {"La 5d": {"electrons_per_atom": 1.9, "centre_eV": -2.16, "lower_mark_eV": -5.1, "upper_mark_eV": -0.2}, "La 4f": {"electrons_per_atom": 0.2, "centre_eV": -2.02, "lower_mark_eV": -3.9, "upper_mark_eV": -0.2}, "Ge 4s": {"electrons_per_atom": 1.4, "centre_eV": -8.07, "lower_mark_eV": -8.2, "upper_mark_eV": -7.7}, "Ge 4p": {"electrons_per_atom": 2.9, "centre_eV": -1.95, "lower_mark_eV": -2.8, "upper_mark_eV": -1.4}, "Bi 6s": {"electrons_per_atom": 1.6, "centre_eV": -10.99, "lower_mark_eV": -11.1, "upper_mark_eV": -10.9}, "Bi 6p": {"electrons_per_atom": 3.7, "centre_eV": -2.54, "lower_mark_eV": -3.4, "upper_mark_eV": -1.7}, "N 2p": {"electrons_per_atom": 3.8, "centre_eV": -3.44, "lower_mark_eV": -4.4, "upper_mark_eV": -2.4}}, "states_at_the_fermi_level_per_eV_per_atom": 0.75, "mean_states_per_eV_per_atom_in_ranges_from_the_fermi_level": {"−1.5 to 0 eV": 0.32, "−0.3 to 0 eV": 0.59, "0 to 0.3 eV": 0.78, "0 to 1.5 eV": 1.14}, "shares_at_the_fermi_level_percent": {"La 5d": 79, "La 4f": 10, "Bi 6p": 3, "Ge 4p": 2, "N 2p": 1, "the rest": 4}, "states_at_the_fermi_level_per_eV_per_atom_of_its_element": {"La 5d": 1.02, "La 4f": 0.13, "Ge 4s": 0.01, "Ge 4p": 0.22, "Bi 6s": 0.006, "Bi 6p": 0.12, "N 2p": 0.065}}, "structure": {"cell": {"a": 4.997, "c": 26.713}, "sites": [["La", "2a", 0, 0, 0], ["La", "4e", 0, 0, 0.1907], ["La", "8g", 0, 0.5, 0.0867], ["Ge", "2b", 0, 0, 0.5], ["Bi", "4e", 0, 0, 0.3189], ["N", "4e", 0, 0, 0.1001]], "relaxed_in": "r²SCAN+rVV10", "starting_structure": "a calculated one from the Alexandria database"}, "ground_state": {"method": "r²SCAN+rVV10", "program": "our DFT code", "energy_above_hull_meV_per_atom": 30, "magnetic_order": "none"}, "notes_on_the_results": {"notes": ["Within 1.5 eV of the Fermi level the density of states, per eV and atom and averaged over about 0.1 eV, is highest (2.84) at the upper end of that range. Within 1.5 eV of the Fermi level it is lowest (0.016) at −1.10 eV."]}, "run_times": {"this_property": ["Our DFT code, r²SCAN+rVV10 single point with density of states (12 atoms, 7×7×7 k-mesh, 14×14×14 k-mesh for the density of states): 55 s on 16 vCPUs (AMD EPYC)."]}}